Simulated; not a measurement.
{"formula": "Mg3CdTe4", "space_group": "P-43m", "property": "a dopant's or impurity's charge states, levels and formation energy", "of": {"defect": "Cu on Mg's site"}, "series": ["Guests on Mg's site in Mg3CdTe4 (P-43m)", "Cu on Mg's site in different crystals"], "results": {"r²SCAN+rVV10": {"method": {"name": "r²SCAN+rVV10 supercell at one k-point, searched from several starting structures in PBEsol, corrected for its size, and set against HSE06's band edges, with the energies of the states that are stable or nearly so from a larger supercell of 96 atoms", "program": "VASP 6.6.1 for the supercells and the alignment of the band edges, and our DFT code for the host's permittivities, gap in HSE06 and competing phases, with our own scripts for the search, the relaxations and the size correction", "known_error": "As it's run here, against 45 measured levels of 3d metals on a site (19 in Si or Ge), this method was 0.21 eV off on average, or 17% of the gap (101% at worst), and mostly too high, where guessing mid-gap is 24% off. Any that it didn't find in the gap (8) count as at its edge. That missed our pass mark, since it often mistook the change from one guest to another. As it's run here, 30 levels of 3d metals were 0.19 eV from measured ones on average, or 22% of their mean depth, and mostly too high. Any that it didn't find in the gap (1) count as at its edge. The tests of the method as it's run here weren't blind: the calculation, and our rules for which values count, were refined after results on those cases had been seen, though nothing was fitted to them. With earlier builds and no larger supercell, a blind test passed our mark on 28 levels of Ti to Cu, nearly all in tetrahedral semiconductors, whose depths were 0.18 eV from measured ones on average (21% of the mean depth), though both in gaps of over 3.5 eV were 0.8 eV too high. Formation energies were checked only for 8 interstitial 3d metals in Si, and were 0.43 eV (16%) from measured ones on average, and mostly too low.", "formation_energies": "They are VASP's, all raised by 0.03 eV, which is our DFT code's difference from it on single points at a charge of −1, each with its own elements. That is because VASP's PAW files here are lighter."}, "values": {"host_band_gap_in_HSE06_eV": 2.75, "stable_charges": [1, 0, -1], "transition_levels": [{"charges": "+1/0", "above_valence_band_eV": 0.3, "below_conduction_band_eV": 2.45}, {"charges": "0/-1", "above_valence_band_eV": 0.93, "below_conduction_band_eV": 1.83}], "formation_energy_with_fermi_level_at_valence_band_top_eV": {"+2": 1.22, "+1": 0.66, "0": 0.96, "-1": 1.89}, "formation_energy_with_fermi_level_in_mid_gap_eV": 0.51, "growth_for_these_energies": {"favours_the_defect": "most", "chemical_potentials_from_elements_at_0_K_eV": {"Cu": -0.07, "Mg": -1.96}, "in_equilibrium_with": ["solid Cu₅Te₄ from our own calculations", "solid MgTe₂ from the Materials Project", "solid MgTe from the Materials Project"]}, "unpaired_electrons": {"+1": 2, "0": 1, "-1": 0}, "capture_of_a_carrier": {"charge_before": 0, "captures": "electron", "zero_phonon_line_eV": 1.83, "relaxation_energy_eV": 0.21, "mean_phonon_energy_meV": 22, "huang_rhys_factor": 9.7, "classical_barrier_to_nonradiative_capture_eV": 3.13, "emission_peak_if_radiative_eV": 1.62, "emission_width_at_300_K_eV": 0.25}}, "bader_charges": {"method": "Bader's partition of r²SCAN+rVV10's density in our DFT code, on VASP's structures and spins, in units of e. They are usually much smaller than formal charges.", "by_the_cell's_charge": {"+1": {"guest": 0.35, "atom_that_it_replaces": 1.6, "nearest_neighbours": [{"element": "Te", "count": 4, "mean_charge": -0.94, "in_the_perfect_crystal": -1.36}]}, "0": {"guest": 0.35, "atom_that_it_replaces": 1.6, "nearest_neighbours": [{"element": "Te", "count": 4, "mean_charge": -1.05, "in_the_perfect_crystal": -1.36}]}, "−1": {"guest": 0.24, "atom_that_it_replaces": 1.6, "nearest_neighbours": [{"element": "Te", "count": 4, "mean_charge": -1.14, "in_the_perfect_crystal": -1.36}]}}}, "second_code": {"method": "Our DFT code repeated the stable states in r²SCAN+rVV10 as single points on VASP's structures and spins, with its own PAW files and its own energies of the elements. It then searched each for a lower electronic state, with the spin free and the atoms held. The structures, the band edges, any change in a larger supercell and any hydrogen-like estimate are taken from the first calculation, so those aren't checked.", "levels_above_valence_band": {"(+1/0)": {"VASP_eV": 0.3, "dft_eV": 0.3, "difference_as_percent_of_the_gap": -0.1}, "(0/−1)": {"VASP_eV": 0.93, "dft_eV": 0.94, "difference_as_percent_of_the_gap": 0.7}}, "formation_energy_from_the_elements_in_mid_gap": {"VASP_eV": 2.38, "dft_eV": 2.41, "difference_as_percent": 1.3}, "search_by_charge": {"+1": "It found no state more than 0.05 eV lower.", "0": "It found no state more than 0.05 eV lower.", "−1": "It found no state more than 0.05 eV lower."}}, "g0w0": {"method": "Our DFT code ran G₀W₀ from r²SCAN, without spin–orbit coupling, on the host's own cell, with a k-mesh of 3×3×3, and on the defect's closed shells, with the supercell's 48 sites and one k-point. A closed shell's quasiparticle gives the level with the atoms held, and our own code corrects that for the cell's size, taking its charge as a point. VASP's energy of the relaxation that follows is added where an electron leaves, and subtracted where one arrives. A level that takes several electrons at once is the mean of its steps. These levels weren't converged in the cell's size or checked against measurements, and a d or f level can depend strongly on the functional from which G₀W₀ starts.", "host's_gap_eV": 3.29, "levels": {"(0/−1)": {"r²SCAN+rVV10's_level_as_percent_of_HSE06's_gap": 34, "G₀W₀'s_level_above_its_valence_band_eV": 1.15, "as_percent_of_its_gap": 35, "steps": [{"from_charge": -1, "to_charge": 0, "G₀W₀'s_level_with_the_atoms_held_eV": 0.96, "r²SCAN+rVV10's_relaxation_energy_eV": 0.19, "change_in_a_larger_supercell_eV": 0.01}]}}}}, "HSE06": {"method": {"name": "HSE06 supercell at one k-point, with the atoms relaxed from where r²SCAN+rVV10 left them after a search in PBEsol, and corrected for its size, with r²SCAN+rVV10's changes of energy in a larger supercell of 96 atoms", "program": "Our DFT code, after the semilocal runs in VASP 6.6.1, with our own scripts for the search, the relaxations and the size correction", "known_error": "As it's run here, against 45 measured levels of 3d metals on a site (19 in Si or Ge), this method was 0.18 eV off on average, or 16% of the gap (101% at worst), where guessing mid-gap is 24% off. Any that it didn't find in the gap (7) count as at its edge. That missed our pass mark, since it often mistook the change from one guest to another. As it's run here, 30 levels of 3d metals were 0.18 eV from measured ones on average, or 21% of their mean depth. Any that it didn't find in the gap (5) count as at its edge. The tests of the method as it's run here weren't blind: the calculation, and our rules for which values count, were refined after results on those cases had been seen, though nothing was fitted to them."}, "values": {"host_band_gap_eV": 2.75, "stable_charges": [1, 0, -1], "transition_levels": [{"charges": "+1/0", "above_valence_band_eV": 0.06, "below_conduction_band_eV": 2.69}, {"charges": "0/-1", "above_valence_band_eV": 0.72, "below_conduction_band_eV": 2.03}], "capture_of_a_carrier": {"charge_before": 0, "captures": "electron", "zero_phonon_line_eV": 2.03, "relaxation_energy_eV": 0.23, "mean_phonon_energy_meV": 22, "huang_rhys_factor": 10.4, "classical_barrier_to_nonradiative_capture_eV": 3.58, "emission_peak_if_radiative_eV": 1.8, "emission_width_at_300_K_eV": 0.26}}}, "DD-RSH-CAM": {"method": {"name": "DD-RSH-CAM supercell at one k-point, with the atoms relaxed from where r²SCAN+rVV10 left them after a search in PBEsol, and corrected for its size, with r²SCAN+rVV10's changes of energy in a larger supercell of 96 atoms", "program": "Our DFT code, after the semilocal runs in VASP 6.6.1, with our own scripts for the search, the relaxations and the size correction", "known_error": "As it's run here, against 42 measured levels of 3d metals on a site (19 in Si or Ge), this method was 0.23 eV off on average, or 19% of the gap (89% at worst), where guessing mid-gap is 24% off. Any that it didn't find in the gap (7) count as at its edge. That missed our pass mark, since it often mistook the change from one guest to another. It gave no value for 3 more. As it's run here, 27 levels of 3d metals were 0.44 eV from measured ones on average, or 51% of their mean depth. We count that as a miss. Any that it didn't find in the gap (7) count as at its edge. It gave no value for 3 more, which may be the harder ones. The tests of the method as it's run here weren't blind: the calculation, and our rules for which values count, were refined after results on those cases had been seen, though nothing was fitted to them."}, "values": {"stable_charges": null, "transition_levels": null}}}, "agreement": "The functionals r²SCAN+rVV10 and HSE06 agree that this defect can turn positive (a donor level) or negative (an acceptor level), and that it is stable at a charge of +1, 0 and −1. A level counts here however deep it is, and needn't dope the crystal. The defect has no settled list of charges in DD-RSH-CAM. Of the levels that can be compared, (+1/0) differs most: r²SCAN+rVV10 and HSE06 put it 11% and 2% of the way up their gaps, and differ by 9% of the gap. Levels that aren't settled in DD-RSH-CAM are left out of this comparison, and may differ more. These results aren't independent: the hybrids start from r²SCAN+rVV10's structures and spins, or from each other's, and try no other charge, and r²SCAN+rVV10 takes HSE06's band edges.", "formation_energy_from_the_elements_in_mid_gap": {"about": "The guest comes from its element at 0 K, and any atom that it replaces returns to its own, so no compound limits their chemical potentials. The Fermi level is in the middle of HSE06's gap, and each method has its own lowest charge there. The elements have r²SCAN's structures and magnetic orders in each method, but for weak moments and moves worth under 0.05 eV, and any change that r²SCAN found in a larger supercell is added in each. Unless it's noted otherwise, the r²SCAN and rev-vdW-DF2 values are VASP's, shifted by our DFT code's difference from it on single points in r²SCAN. The HSE06 value comes from the same code and supercells as its levels, with no dispersion forces. The rev-vdW-DF2 value comes from single points in VASP on r²SCAN's structures and spins, at each charge within 0.5 eV of the lowest in r²SCAN. HSE06's and rev-vdW-DF2's formation energies haven't been checked against measurements.", "r²SCAN+rVV10": {"program": "VASP, shifted towards our DFT code", "charge": -1, "energy_eV": 2.41}, "HSE06": {"program": "our DFT code", "charge": -1, "energy_eV": 1.95, "by_charge_with_fermi_level_at_valence_band_top_eV": {"+1": 2.54, "0": 2.6, "−1": 3.33}}, "rev-vdW-DF2": {"program": "VASP, shifted towards our DFT code", "charge": -1, "energy_eV": 2.11}, "agreement": {"on_the_sign": "they agree", "spread_eV": 0.46, "spread_as_percent_of_the_mean_size": 21}}, "explaining_quantities": {"about": "These are for the first supercell, and the charges that came out stable, except those whose energy is only an estimate. Each functional relaxes from the last one's structure, and stops once it's predicted to gain under 8 meV more (16 in r²SCAN, after its first step), so distances may be a few hundredths of an Å off its own minimum, or still the last one's. One k-point can split bonds that should be equal, by as much as 6% for a soft centre in a narrow gap, and so a splitting of that size doesn't show a real distortion. A guest's move off its site may be false too. Orbitals are Kohn–Sham ones at the supercell's one k-point, which misses the band edges, and count from that functional's own valence-band top with no correction for the cell's charge, so they aren't transition levels. The nearest atoms needn't all be bonded.", "host_band_edges_on_r²SCAN+rVV10's_structure_with_the_mean_potentials_aligned": {"r²SCAN+rVV10": {"valence_band_top_eV": 0.0, "conduction_band_bottom_eV": 2.4}, "HSE06": {"valence_band_top_eV": -0.29, "conduction_band_bottom_eV": 2.46}}, "host_static_permittivity_in_r²SCAN_principal_values": [7.9, 7.9, 7.9], "r²SCAN+rVV10": {"moments_and_shares": "within VASP's atomic spheres", "nearest_atoms_of_the_replaced_atom_Å": {"Te": [2.79, 2.78, 2.79, 2.79]}, "by_charge": {"+1": {"nearest_atoms_Å": {"Te": [2.57, 2.58, 2.61, 2.61]}, "guest_off_its_site_Å": 0.07, "largest_move_of_a_host_atom_Å": 0.23, "the_cell's_moment_μB": 2, "moment_on_the_guest_μB": 0.36, "highest_filled_orbital": {"eV": -0.18, "percent_on_the_guest": 18}, "lowest_empty_orbital": {"eV": 0.05, "percent_on_the_guest": 29}}, "0": {"nearest_atoms_Å": {"Te": [2.6, 2.61, 2.61, 2.61]}, "guest_off_its_site_Å": 0.0, "largest_move_of_a_host_atom_Å": 0.21, "the_cell's_moment_μB": 1, "moment_on_the_guest_μB": 0.29, "highest_filled_orbital": {"eV": 0.07, "percent_on_the_guest": 34}, "lowest_empty_orbital": {"eV": 0.35, "percent_on_the_guest": 44}}, "-1": {"nearest_atoms_Å": {"Te": [2.61, 2.61, 2.61, 2.61]}, "guest_off_its_site_Å": 0.01, "largest_move_of_a_host_atom_Å": 0.18, "the_cell's_moment_μB": 0, "highest_filled_orbital": {"eV": 0.67, "percent_on_the_guest": 65}, "lowest_empty_orbital": {"eV": 3.22, "percent_on_the_guest": 1}}}}, "HSE06": {"moments_and_shares": "Hirshfeld's and Voronoi's, in our DFT code", "nearest_atoms_of_the_replaced_atom_Å": {"Te": [2.79, 2.78, 2.79, 2.79]}, "by_charge": {"+1": {"nearest_atoms_Å": {"Te": [2.58, 2.59, 2.62, 2.63]}, "guest_off_its_site_Å": 0.08, "largest_move_of_a_host_atom_Å": 0.22, "the_cell's_moment_μB": 2, "moment_on_the_guest_μB": 0.37, "highest_filled_orbital": {"eV": -0.25, "percent_on_the_guest": 4}, "lowest_empty_orbital": {"eV": 0.35, "percent_on_the_guest": 19}}, "0": {"nearest_atoms_Å": {"Te": [2.62, 2.62, 2.62, 2.62]}, "guest_off_its_site_Å": 0.0, "largest_move_of_a_host_atom_Å": 0.21, "the_cell's_moment_μB": 1, "moment_on_the_guest_μB": 0.35, "highest_filled_orbital": {"eV": -0.08, "percent_on_the_guest": 10}, "lowest_empty_orbital": {"eV": 0.77, "percent_on_the_guest": 34}}, "-1": {"nearest_atoms_Å": {"Te": [2.63, 2.63, 2.63, 2.64]}, "guest_off_its_site_Å": 0.0, "largest_move_of_a_host_atom_Å": 0.16, "the_cell's_moment_μB": 0, "highest_filled_orbital": {"eV": 0.35, "percent_on_the_guest": 28}, "lowest_empty_orbital": {"eV": 3.67, "percent_on_the_guest": 1}}}}, "DD-RSH-CAM": {"moments_and_shares": "Hirshfeld's and Voronoi's, in our DFT code", "nearest_atoms_of_the_replaced_atom_Å": {"Te": [2.78, 2.78, 2.78, 2.78]}, "by_charge": {"+1": {"is_settled": false, "nearest_atoms_Å": {"Te": [2.66, 2.67, 2.71, 2.71]}, "guest_off_its_site_Å": 0.08, "largest_move_of_a_host_atom_Å": 0.12, "the_cell's_moment_μB": 2, "moment_on_the_guest_μB": 0.92, "highest_filled_orbital": {"eV": -0.28, "percent_on_the_guest": 1}, "lowest_empty_orbital": {"eV": 0.35, "percent_on_the_guest": 3}}, "0": {"is_settled": false, "nearest_atoms_Å": {"Te": [2.69, 2.69, 2.69, 2.69]}, "guest_off_its_site_Å": 0.0, "largest_move_of_a_host_atom_Å": 0.12, "the_cell's_moment_μB": 1, "moment_on_the_guest_μB": 0.92, "highest_filled_orbital": {"eV": -0.26, "percent_on_the_guest": 1}, "lowest_empty_orbital": {"eV": 3.73, "percent_on_the_guest": 74}}, "-1": {"is_settled": false, "nearest_atoms_Å": {"Te": [2.66, 2.66, 2.67, 2.67]}, "guest_off_its_site_Å": 0.01, "largest_move_of_a_host_atom_Å": 0.12, "the_cell's_moment_μB": 0, "highest_filled_orbital": {"eV": 0.16, "percent_on_the_guest": 13}, "lowest_empty_orbital": {"eV": 4.32, "percent_on_the_guest": 1}}}}}, "structure": {"host": {"relaxed_in": "r²SCAN+rVV10", "relaxed_by": "our DFT code", "cell": {"a": 6.458}, "sites": [["Mg", "3c", 0, 0.5, 0.5], ["Cd", "1a", 0, 0, 0], ["Te", "4e", 0.2529, 0.2529, 0.2529]], "starting_structure": "an ordered model of a disordered alloy, made by putting other elements into a structure from the Materials Project or the Crystallography Open Database and relaxing it with the learned potential PET-OMat"}, "defect_in_r²SCAN+rVV10": {"supercell_vectors_Å": [[6.458, -6.458, 6.458], [6.458, -6.458, -6.458], [6.458, 12.917, 0.0]], "the_16_nearest_atoms_from_the_guest_by_charge_Å": {"+1": [["Te", 1.6, -1.48, -1.37], ["Te", -1.59, 1.51, -1.36], ["Te", -1.56, -1.42, 1.53], ["Te", 1.55, 1.45, 1.52], ["Cd", -0.04, -3.15, -3.08], ["Cd", 0.05, 3.17, -3.08], ["Mg", -3.24, 0.01, -3.1], ["Mg", 3.25, 0.02, -3.11], ["Cd", 0.01, -3.16, 3.22], ["Cd", -0.01, 3.18, 3.21], ["Mg", -3.25, -3.17, 0.05], ["Mg", 3.25, 3.2, 0.04], ["Mg", 3.26, -3.23, 0.08], ["Mg", 3.24, -0.03, 3.26], ["Mg", -3.24, 0.06, 3.27], ["Mg", -3.26, 3.26, 0.09]], "0": [["Te", 1.57, -1.53, -1.4], ["Te", -1.57, 1.54, -1.4], ["Te", 1.56, 1.53, 1.42], ["Te", -1.57, -1.52, 1.43], ["Cd", 0.0, 3.17, -3.12], ["Mg", -3.18, 0.0, -3.12], ["Cd", 0.01, -3.18, -3.13], ["Cd", 0.0, -3.18, 3.12], ["Mg", 3.19, 0.0, -3.12], ["Cd", 0.01, 3.19, 3.13], ["Mg", 3.18, -0.01, 3.14], ["Mg", -3.19, 0.01, 3.14], ["Mg", -3.24, -3.24, 0.0], ["Mg", 3.24, 3.24, 0.0], ["Mg", 3.26, -3.26, 0.0], ["Mg", -3.26, 3.27, 0.01]], "-1": [["Te", -1.54, 1.49, -1.49], ["Te", 1.54, -1.5, -1.49], ["Te", 1.54, 1.49, 1.5], ["Te", -1.53, -1.5, 1.49], ["Cd", 0.03, 3.15, 3.16], ["Cd", -0.03, -3.17, 3.16], ["Cd", -0.07, 3.16, -3.17], ["Mg", 3.17, 3.17, 0.03], ["Mg", -3.17, -0.03, 3.18], ["Mg", -3.17, -3.18, 0.03], ["Mg", 3.17, 0.01, 3.18], ["Cd", 0.07, -3.18, -3.18], ["Mg", -3.17, 0.03, -3.18], ["Mg", 3.17, -0.05, -3.19], ["Mg", -3.19, 3.18, -0.03], ["Mg", 3.18, -3.19, -0.03]]}}}, "notes": {"on all the methods": ["Charges from +3 to −3 were calculated, in a supercell of 48 atoms whose images lie 11.2 Å apart. There, at one mean-value k-point, away from Γ, VASP relaxed 37 defect structures with PBEsol, and then, with r²SCAN+rVV10, the best at each charge that the defect held. A relaxation stops, often at its first step in the second functional, once it is predicted to gain under 4 meV more in the first or 8 meV in the second (16 after its first step), and that gain is counted. One that runs out of steps may have up to 50 meV left. The size correction (after Kumagai and Oba) uses a static permittivity of 7.9. Of the structures in PBEsol, 12 began from random distortions, at charges of +1, 0 and −1. Where PBEsol left other forms near the best there, the lowest few were relaxed in r²SCAN+rVV10 too. That stage found no clearly lower state that is counted.", "Every value leaves out spin–orbit coupling, which in r²SCAN+rVV10 narrows the host's gap by 0.26 eV (11%).", "The host was relaxed with its symmetry kept. On a coarser k-mesh that both codes took, VASP's gap with the supercell's PAW files differs from our DFT code's in HSE06 by −0.081 eV (−3.0%), and in DD-RSH-CAM by −0.085 eV (−2.5%). The conduction-band bottom is set by our DFT code's gap, so depths below it from VASP's cells would change by as much against VASP's own.", "DD-RSH-CAM's share of exact exchange comes from the electronic permittivity in r²SCAN, and wasn't made self-consistent. Fitted to the screening in the random-phase approximation on r²SCAN's bands, its inverse range is 1.11 Å⁻¹.", "The search can still miss a lower structure. In 91 settled defects of a random sample, twelve further random starting structures at each charge that they held lowered the least energy at some Fermi level by over 0.1 eV in 11, in r²SCAN's first supercell. The median of those falls was 0.4 eV (17% of the gap), and the largest 1.9 eV. Counting unstable charges too, 27 of 424 states fell by over 0.1 eV. This record's values include no such further random structures.", "To scale any error here, 0.1 eV is 3.6% of this crystal's gap in HSE06. The tests and other runs of ours that the methods' notes cite mostly used earlier builds of the programs."], "on r²SCAN+rVV10": ["Aligned by the mean electrostatic potential, HSE06's valence-band top lies 0.29 eV below r²SCAN+rVV10's, and its conduction-band bottom 0.06 eV above r²SCAN+rVV10's, whose gap is 2.40 eV with the supercell's settings. Unless it is said below, a deep level stays put while those edges move, so its depth changes by that edge's shift.", "With r²SCAN+rVV10, VASP also relaxed the states that are stable or nearly so in a larger supercell, of 96 atoms whose images lie 15.8 Å apart, and corrected them likewise. That changed their energies by −0.12 eV at +1, −0.01 eV at 0 and −0.01 eV at −1. The results include those changes, while the structures and the relaxation that follows a capture are the first cell's. Any other charge takes the change of the nearest one that was repeated. Counting from the valence-band top, the first cell alone gave (+1/0) at 0.20 eV; (0/−1) at 0.92 eV. A still larger cell might move (+1/0) by up to as much again, either way.", "At a charge of −1, it has 4 Te at 2.61 Å, where Mg had 4 Te at 2.79 Å. At a charge of 0, with one unpaired electron and 41% of the atoms' spin on one Cu, it has 4 Te at 2.61 Å, where Mg had 4 Te at 2.79 Å. At a charge of +1, with two unpaired electrons and 65% of the atoms' spin on one Cu and three Te, it has 4 Te at 2.57 to 2.61 Å, where Mg had 4 Te at 2.79 Å.", "These energies put the crystal 1 meV per atom above its competing phases of other formulas, which is within the functional's error, so it is taken as level with them, which narrows the chemical potentials' range or fixes them.", "At a charge of 0 the defect can capture an electron from the conduction-band bottom, which frees 1.83 eV. The atoms then move, by 3.7 amu^½ Å in mass-weighted distance, and give 0.21 eV to phonons, so the emission peaks at 1.62 eV. Of that relaxation, 0.09 eV is the correction for the cell's size, mostly for the ions' polarisation beyond it. The motion and its forces are only those within the cell. By the forces that set off that motion, the phonons' mean energy is 22 meV, and so the Huang–Rhys factor is 9.7. That makes the band 0.16 eV wide at half its height in the cold, and 0.25 eV at 300 K. The two states' parabolas cross 3.1 eV up, which is the classical barrier to capture without light. Any error in HSE06's gap passes into these energies. Stiff modes rule the phonons' mean energy, so the Huang–Rhys factor is a lower bound. This isn't the light of a transition within Cu's own d or f shells, which wasn't calculated. In our tests of an earlier version of this method in GaN, emission peaks were 0.15 to 0.9 eV too low, or 4 to 26% of its gap.", "Where Cu has a partly filled d or f shell, its levels are less sure, since r²SCAN misplaces such a shell.", "With the Fermi level at the valence-band top, the formation energy is 1.84 eV at a charge of +3. By these runs that charge is never stable, and in a larger cell the defect may not keep it.", "With the Fermi level less than 0.87 eV below the conduction-band bottom its energy is below zero, so it would form until it had pushed the Fermi level back.", "At a charge of +2, where it isn't stable, the last carriers may be the band's own, which only so small a cell holds near the defect. HSE06 often makes so wide a gap too narrow, by a few tenths of an eV or, in the widest, by over 2 eV, so levels may lie further from one edge or both than is given, and one just inside the true gap may be missed. The edges' error also passes into the formation energies of charged states, and of those with a shallow or localised carrier.", "The chemical potentials rest on energies at 0 K in r²SCAN+rVV10, by our DFT code, of the elements, the host and any competing phases, each relaxed within its symmetry and searched for lower magnetic states in small cells. Those phases were picked from lists of known and predicted crystals by earlier calculations and learned potentials' estimates, so one may have been missed. Unmeasured cells that seem to be only the host with a little of the guest weren't counted.", "The potentials depend on a compound of which our lists have no measured structure. If it isn't really so stable, the defect would usually cost less.", "Only the nearest neighbours are listed, so longer bonds may be left out."], "on HSE06": ["Our DFT code then relaxed the perfect cell and five of the defect's structures in HSE06, on the same lattice but without dispersion forces. The perfect cell's atoms hardly moved. The valence-band top and the gap of 2.75 eV are HSE06's by our DFT code for the crystal's own cell, whose atoms were relaxed likewise, but on a k-mesh and with its symmetry kept. That hardly changed the gap.", "At each structure's end our DFT code searched for a lower electronic state, with the net spin free. The atoms were held in that search, so it can miss a state that is lower only once they have moved. For the states that count it found none more than 0.03 eV lower.", "With r²SCAN+rVV10, VASP also relaxed the states that are stable or nearly so in a larger supercell, of 96 atoms whose images lie 15.8 Å apart, and corrected them likewise. That changed their energies by −0.12 eV at +1, −0.01 eV at 0 and −0.01 eV at −1. HSE06 wasn't run in that cell, and its energies at those charges are given the same changes. A still larger cell might move a level by up to as much again, either way. Any other charge takes the change of the nearest one that was repeated.", "As the Fermi level rises through the gap, the defect's charge goes from +1 to 0, then −1. (+1/0) lies 0.06 eV above the valence-band top and 2.69 eV below the conduction-band bottom. (0/−1) lies 0.72 eV above the valence-band top and 2.03 eV below the conduction-band bottom.", "Counting from the valence-band top, the study from r²SCAN+rVV10's energies, in the same gap, has (+1/0) at 0.31 eV; (0/−1) at 0.92 eV.", "At a charge of −1, it has 4 Te at 2.63 Å, where Mg had 4 Te at 2.79 Å. At a charge of 0, with one unpaired electron and 35% of the atoms' spin on one Cu, it has 4 Te at 2.62 Å, where Mg had 4 Te at 2.79 Å. At a charge of +1, with two unpaired electrons and 73% of the atoms' spin on one Cu and four Te, it has 4 Te at 2.58 to 2.63 Å, where Mg had 4 Te at 2.79 Å.", "The defect's own relaxation in HSE06 gained 0.05 eV at +3, 0.01 eV at +2, 0.01 eV at +1, 0.01 eV at 0 and 0.01 eV at −1.", "At a charge of 0 the defect can capture an electron from the conduction-band bottom, which frees 2.03 eV. The atoms then move, by 3.8 amu^½ Å in mass-weighted distance, and give 0.23 eV to phonons, so the emission peaks at 1.80 eV. Of that relaxation, 0.09 eV is the correction for the cell's size, mostly for the ions' polarisation beyond it. The motion and its forces are only those within the cell. By the forces that set off that motion, the phonons' mean energy is 22 meV, and so the Huang–Rhys factor is 10. That makes the band 0.17 eV wide at half its height in the cold, and 0.26 eV at 300 K. The two states' parabolas cross 3.6 eV up, which is the classical barrier to capture without light. Any error in HSE06's gap passes into these energies. Stiff modes rule the phonons' mean energy, so the Huang–Rhys factor is a lower bound. This isn't the light of a transition within Cu's own d or f shells, which wasn't calculated. This hybrid's light, as it's calculated here, wasn't checked against measurement.", "Where Cu has a partly filled d or f shell, its levels are less sure, since its starting structures and spins come from semilocal functionals, and a hybrid too can misplace such a shell.", "The level (+1/0) lies so near the valence-band top that the charge +1 may not be stable. HSE06 often makes so wide a gap too narrow, by a few tenths of an eV or, in the widest, by over 2 eV, so levels may lie further from one edge or both than is given, and one just inside the true gap may be missed.", "The search can miss holes that are trapped on separate anions, and the hybrid was given a further start for them only where its notes say so, on one choice of atoms. So a state with several holes may lie lower than any here, by some tenths of an eV or more, which would move or add levels on the valence band's side.", "Only the nearest neighbours are listed, so longer bonds may be left out."], "on DD-RSH-CAM": ["Our DFT code then relaxed the perfect cell and seven of the defect's structures in DD-RSH-CAM, on the same lattice but without dispersion forces. The perfect cell's atoms moved by up to 0.01 Å, which gained 0.00 eV, and the defect's structures were given the same moves beforehand. The valence-band top and the gap of 3.36 eV are DD-RSH-CAM's by our DFT code for the crystal's own cell, whose atoms were relaxed likewise, but on a k-mesh and with its symmetry kept. That narrowed the gap by 0.01 eV. DD-RSH-CAM's share of exact exchange falls from 100% at short range to 18% at long range, which is the inverse of the crystal's electronic permittivity, and is half way between at 0.4 Å.", "At each structure's end our DFT code searched for a lower electronic state, with the net spin free. The atoms were held in that search, so it can miss a state that is lower only once they have moved. At a charge of +3 that search didn't finish. At a charge of +2 the state that counts is that search's, with one unpaired electron, and lies 0.52 eV below the state with one unpaired electron from which the search began, which is part of its gain on relaxing.", "With r²SCAN+rVV10, VASP also relaxed the states that are stable or nearly so in a larger supercell, of 96 atoms whose images lie 15.8 Å apart, and corrected them likewise. That changed their energies by −0.12 eV at +1, −0.01 eV at 0 and −0.01 eV at −1. DD-RSH-CAM wasn't run in that cell, and its energies at those charges are given the same changes. A still larger cell might move a level by up to as much again, either way. Any other charge takes the change of the nearest one that was repeated.", "Its levels in DD-RSH-CAM aren't settled, since at a charge of +1 a carrier has a wide orbital, which in so small a cell gains up to 0.3 eV too much by exchange with itself.", "Counting from the valence-band top, the study from r²SCAN+rVV10's energies, in HSE06's gap of 2.8 eV, has (+1/0) at 0.31 eV; (0/−1) at 0.92 eV. That puts (+1/0) 2.45 eV and (0/−1) 1.83 eV below HSE06's conduction-band bottom.", "These further numbers aren't settled. By DD-RSH-CAM's own states, at +3, +2, +1, 0 and −1, (+1/0) lies 0.01 eV above the valence-band top, and (0/−1) lies 1.58 eV above the valence-band top. The energy of so spread a hole depends on the cell. At its one k-point, the perfect crystal's highest filled level lies 0.29 eV below the valence-band top, and the hole gains up to 0.28 eV by exchange with itself."]}, "run_times": ["HSE06 single point, with a search for lower states, in our DFT code (48 atoms): 19 s on one H200.", "HSE06 relaxation, with a search for lower states, in our DFT code (48 atoms): 11 s on one H200.", "HSE06 band edges of the host in our DFT code, 2 runs (8 atoms): 7 to 15 s each on 16 vCPUs (AMD EPYC).", "HSE06 relaxation of the host's own cell in our DFT code (8 atoms): 12 s on 8 vCPUs (Intel Xeon).", "HSE06 relaxation, with a search for lower states, in our DFT code, 5 runs (48 atoms): 589 to 2,932 s each on 8 vCPUs (AMD EPYC, Intel Xeon).", "DD-RSH-CAM single point, with a search for lower states, in our DFT code (48 atoms): 22 s on one H200.", "DD-RSH-CAM relaxation, with a search for lower states, in our DFT code (48 atoms): 21 s on one H200.", "DD-RSH-CAM band edges of the host in our DFT code, 2 runs (8 atoms): 10 to 39 s each on 16 vCPUs (AMD EPYC, Intel Xeon).", "DD-RSH-CAM relaxation of the host's own cell in our DFT code (8 atoms): 51 s on 8 vCPUs (Intel Xeon).", "DD-RSH-CAM relaxation, with a search for lower states, in our DFT code, 7 runs (48 atoms): 1,759 to 15,135 s each on 8 vCPUs (AMD EPYC, Intel Xeon).", "HSE06 single point, with a search for lower states, in our DFT code (48 atoms): 128 s on 8 vCPUs (AMD EPYC).", "HSE06 single point of a reference in our DFT code, 2 runs (1 to 2 atoms): 14 to 19 s each on 8 vCPUs (AMD EPYC).", "r²SCAN+rVV10 single point, with a search for lower states, in our DFT code, 4 runs (48 atoms): 43 to 239 s each on 8 vCPUs (AMD EPYC, Intel Xeon).", "r²SCAN+rVV10 single point of a reference in our DFT code, 2 runs (1 to 2 atoms): 3 to 5 s each on 8 vCPUs (AMD EPYC, Intel Xeon).", "G₀W₀ of the host in our DFT code (8 atoms): 13 s on 16 vCPUs (AMD EPYC).", "G₀W₀ of a doped supercell in our DFT code (48 atoms): 237 s on 16 vCPUs (Intel Xeon)."]}